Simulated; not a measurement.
{"formula": "YNbPt2Sn2", "space_group": "Pmn2_1", "property": "band gap under pressure", "method": {"name": "r²SCAN, from cells of slightly less and more volume with the shape and atoms relaxed, at 0 K", "program": "dft", "known_error": "In our tests of r²SCAN on nine mostly stiff crystals without moments, the gap's dE/d ln V was on average 1.0 eV from the measured one and its dE/dP 7 meV per GPa, though a soft crystal's error per GPa can be many times that."}, "notes": ["The slopes leave out spin–orbit coupling, which can change them.", "The remaining notes are on the crystal's structure and ground state.", "In an intermetallic compound, boride, carbide or silicide of a transition metal, the gap in r²SCAN can be too wide as well as too narrow."], "caution": "Some of these results are doubtful; see the notes after them.", "structure": {"cell": {"a": 4.521, "b": 9.077, "c": 6.426}, "sites": [["Y", "2a", 0, 0.1232, 0], ["Nb", "2a", 0, 0.6225, 0.0083], ["Pt", "2a", 0, 0.3892, 0.2689], ["Pt", "2a", 0, 0.8545, 0.2358], ["Sn", "2a", 0, 0.1292, 0.4931], ["Sn", "2a", 0, 0.6243, 0.5191]], "relaxed_in": "r²SCAN", "starting_structure": "a calculated one from the Open Quantum Materials Database"}, "values": {"gap_slope_with_pressure_meV_per_GPa": 0.7, "gap_slope_with_log_volume_eV": -0.09, "least_direct_gap_slope_with_log_volume_eV": -0.67, "hydrostatic_bulk_modulus_GPa": 131}, "ground_state": {"method": "r²SCAN", "program": "dft", "energy_above_hull_meV_per_atom": 0, "band_gap_eV": 0.68, "band_gap_with_spin_orbit_eV": 0.64, "magnetic_order": "none"}, "notes_on_the_results": {"notes": ["With 2% less and more volume (steps of 0.02 in ln V), and the shape and atoms relaxed, the pressure changes by +2.74 and −2.49 GPa, which is a bulk modulus of 131 GPa. Each 1% of volume changes a by 0.30%, b by 0.36% and c by 0.34%.", "The r²SCAN gap changes by +3 meV when squeezed and by −1 meV when stretched, so dE/d ln V is −0.09 eV and dE/dP is 0.7 meV per GPa. The two sides differ, so that slope is rough.", "The least direct gap changes by +14 meV when squeezed and by −13 meV when stretched, so its dE/d ln V is −0.67 eV and its dE/dP is 5.1 meV per GPa.", "A slope of under 1 eV in the volume is within the method's error, so even its sign is unsure."]}, "run_times": {"this_property": ["r²SCAN relaxation in a fixed cell, 6 runs (12 atoms, 140 k-points): from 12 s (1 step) to 30 s (5 steps) on 16 vCPUs (AMD EPYC), summing to 2.3 min.", "r²SCAN single point with band energies, 3 runs (12 atoms, 96 k-points, bands at 37 k-points): 34 to 37 s each on 4 vCPUs (AMD EPYC), summing to 1.8 min.", "Together these used 43 vCPU-minutes."]}}